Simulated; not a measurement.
{"subject": "a clean grain boundary", "material": "Re (hcp)", "boundary": "(10-16)[1-210] symmetric tilt boundary", "method": "Plane-wave PAW DFT in our DFT code, at 0 K, without vibrations or spin–orbit coupling. The cell is a periodic bicrystal of 68 atoms, with two equivalent boundaries about 12 Å apart. r²SCAN relaxed its atoms (to 0.01 eV/Å, from a shaken start in place of the program's test for saddles) and its third vector, with the other two held at r²SCAN's bulk lattice. The boundary's energy is the bicrystal's excess over the perfect crystal, on the same k-points in the plane. The work of separation is the energy to part one boundary into two faces in the same repeat, so it has no plastic work and no larger reconstruction. The faces are as the cut leaves them, and may keep part of the boundary. r²SCAN relaxed the faces on a coarser mesh, and their energy is on the bicrystal's. The values in PBEsol and RPBE are single points on r²SCAN's structures, scaled evenly to each method's own bulk volume. The bicrystal's mesh has 88 k-points, a Gaussian smearing of 0.15 eV is extrapolated to none, and the smooth cutoff's middle is 450 eV in r²SCAN, 450 eV in PBEsol and 450 eV in RPBE. The search for lower electronic states was on for these energies.", "search": "Potentials only proposed the structures. 8,083 trials, many with annealing, varied the grains' slide and the boundary's number of atoms, in repeats of up to 2 coincidence cells. Most ran on the learned potential NEP89, and the learned potential PET-MAD ranked the best. The first two searches, which were independent, ended on the same energy. r²SCAN relaxed 4 candidates, and this is the lowest that ended soundly, or the simplest within 0.003 J/m² plus 0.7% of it. The cut is the weakest that the potential found among 53 flat and wavy ones, with the two weakest compared in r²SCAN.", "lab_check": "This sort missed its lab check, of clean boundaries in metals. The median of three of our higher-energy boundaries stood for a polycrystal. The energies were measured hot, and ours are at 0 K. Works of separation are unchecked.", "our_tests": "These are of samples from all our crystals. Of 62 boundaries searched again, about three times as long and from other seeds, 4 fell by 3 to 5% in energy and no other by over 1%. In 30, grains 1.7 times as thick changed the energy by 1.3% on average (at most 6.5%), and the excess volume by 0.03 Å (10% of its mean). Relaxing 13 again, with no symmetry and the program's own tolerances and test for saddles, left 12 within 0.5%, while one grain of the other transformed. On six, VASP's r²SCAN was within 3% of our DFT code's in the work of separation, and in the energy within 4%, or 0.003 J/m² for a twin of 0.02.", "doubts": ["Some of these results are doubtful; see the notes after them."], "geometry": {"relation": "The upper grain is the lower one turned by 180° about the boundary's normal.", "disorientation_deg": 35, "lower_grain's_directions": {"x": "[1-210]", "y": "[30-3-1]"}, "r²SCAN_lattice_constants_A": [2.758, 2.758, 4.462], "in_series": ["symmetric tilt about [1-210], at 35° (the tilt angle, which is 0° on (0001))"]}, "boundary_energy_J_m2": {"r²SCAN": 1.602, "PBEsol": 1.709, "RPBE": 1.533}, "work_of_separation_J_m2": {"r²SCAN": 5.13, "PBEsol": 5.48, "RPBE": 4.43}, "agreement": "The methods agree on the sign of the boundary's energy, and span 11% of r²SCAN's value. The methods agree on the sign of the work of separation, and span 20% of r²SCAN's value.", "r²SCAN_plain_faces": {"about": "r²SCAN relaxed the perfect crystal's slab, 14 Å thick or more and in its smallest repeat, at the flat cut on this plane that the potential found weakest. Where the grains' planes differ, it's the mean of their two slabs. The work to those faces is the work of that cleaving less the boundary's energy.", "work_of_cleaving_the_perfect_crystal_J_m2": 6.7, "work_of_separation_to_those_faces_J_m2": 5.09}, "r²SCAN_form": {"about": "A bond joins atoms within 3.32 Å. An atom is disturbed if its nearest shells, of twelve or more atoms, lie, as a root mean square, over a tenth of the shortest bond from their places in either grain. A hole's radius is the distance from its middle to the nearest nucleus. Counts are for one boundary.", "excess_volume_A3_per_A2": 0.12, "repeat_in_coincidence_cells": 1, "repeat's_area_A2": 41.4, "the_boundary's_plane_is": "no mirror or glide plane", "disturbed_atoms_per_nm2": 58.0, "net_bonds_missing_per_nm2": 7.2, "bonds_cut_in_separation_per_nm2": 53.1, "shortest_distances_A": {"bicrystal": {"Re–Re": 2.55}, "bulk": {"Re–Re": 2.74}}, "roomiest_hole's_radius_A": {"bicrystal": 2.08, "bulk": 1.94}}, "r²SCAN_sites": {"about": "The 12 most disturbed of the boundary's unlike sites, and then the bulk's.", "columns": ["element", "height_over_the_boundary_A", "in_each_repeat", "bonds", "shortest_bond_A", "mean_bond_A", "voronoi_volume_A3", "bader_charge_e"], "rows": [["Re", -1.52, 1, 11, 2.67, 2.71, 14.8, 0.0], ["Re", -2.5, 1, 11, 2.58, 2.72, 14.8, 0.02], ["Re", 2.4, 1, 12, 2.67, 2.73, 14.4, -0.02], ["Re", -0.37, 1, 12, 2.59, 2.76, 14.7, 0.01], ["Re", 2.15, 1, 12, 2.63, 2.76, 14.7, 0.01], ["Re", 1.11, 1, 12, 2.63, 2.73, 14.2, -0.02], ["Re", -3.21, 1, 12, 2.67, 2.74, 14.6, -0.09], ["Re", -2.38, 1, 12, 2.58, 2.8, 15.2, 0.0], ["Re", 1.07, 1, 12, 2.67, 2.77, 15.0, 0.0], ["Re", -0.28, 1, 11, 2.58, 2.69, 14.2, -0.08], ["Re", -1.07, 1, 11, 2.56, 2.69, 14.1, 0.05], ["Re", 0.15, 1, 11, 2.58, 2.71, 14.5, 0.01], ["Re", "bulk", null, 12, 2.74, 2.75, 14.7, 0.0]]}, "r²SCAN_other_forms": [{"repeat_in_coincidence_cells": 1, "boundary_energy_J_m2": 1.632, "excess_volume_A3_per_A2": 0.15}, {"repeat_in_coincidence_cells": 1, "boundary_energy_J_m2": 1.721, "excess_volume_A3_per_A2": 0.08}], "r²SCAN_structure": {"about": "The relaxed bicrystal, in Cartesian Å. One boundary lies at z = 12.20, and the other at about 0.", "cell": [[2.758, 0.0, 0.0], [0.0, 15.011, 0.0], [0.0, 0.0, 24.392]], "atoms": ["Re 0.00 2.88 0.15", "Re 0.00 0.38 1.07", "Re 1.38 13.07 1.11", "Re 0.00 7.29 1.21", "Re 1.38 10.21 2.02", "Re 0.00 4.60 2.15", "Re 1.38 2.31 2.40", "Re 0.00 12.32 3.21", "Re 1.38 6.47 3.38", "Re 1.38 14.65 3.43", "Re 0.00 8.72 3.81", "Re 0.00 1.71 4.61", "Re 1.38 4.07 4.65", "Re 1.38 10.82 4.84", "Re 0.00 6.35 5.61", "Re 0.00 13.17 5.62", "Re 1.38 8.63 6.29", "Re 1.38 0.32 6.33", "Re 0.00 2.67 7.02", "Re 0.00 10.92 7.19", "Re 1.38 4.91 7.41", "Re 0.00 7.26 8.08", "Re 1.38 13.15 8.08", "Re 0.00 0.46 8.67", "Re 1.38 9.44 8.99", "Re 1.38 2.85 9.45", "Re 0.00 5.24 9.69", "Re 0.00 11.58 9.82", "Re 0.00 7.88 10.67", "Re 1.38 13.91 10.74", "Re 0.00 1.21 11.12", "Re 0.00 3.70 11.82", "Re 1.38 5.97 11.92", "Re 1.38 9.79 11.98", "Re 0.00 12.13 12.34", "Re 0.00 14.63 13.27", "Re 1.38 1.94 13.30", "Re 0.00 7.72 13.40", "Re 1.38 4.80 14.22", "Re 0.00 10.41 14.35", "Re 1.38 12.70 14.60", "Re 0.00 2.69 15.41", "Re 1.38 8.54 15.58", "Re 1.38 0.36 15.63", "Re 0.00 6.30 16.01", "Re 0.00 13.30 16.81", "Re 1.38 10.94 16.85", "Re 1.38 4.19 17.04", "Re 0.00 8.66 17.80", "Re 0.00 1.84 17.82", "Re 1.38 6.38 18.48", "Re 1.38 14.69 18.52", "Re 0.00 12.34 19.21", "Re 0.00 4.10 19.39", "Re 1.38 10.10 19.60", "Re 0.00 7.76 20.28", "Re 1.38 1.86 20.28", "Re 0.00 14.55 20.87", "Re 1.38 5.57 21.19", "Re 1.38 12.16 21.65", "Re 0.00 9.77 21.89", "Re 0.00 3.43 22.01", "Re 0.00 7.13 22.87", "Re 1.38 1.10 22.94", "Re 0.00 13.80 23.32", "Re 0.00 11.31 24.02", "Re 1.38 9.04 24.12", "Re 1.38 5.22 24.17"]}, "notes_on_the_results": {"doubts": ["The grains are distorted even in their middles (an atom's neighbours lie up to 0.25 Å from their places), so the two boundaries interact. ", "Its other forms may differ from it only in their grains' thickness."]}, "run_times": ["search for the boundary's low forms, on the learned potential NEP89 (in LAMMPS) and the learned potential PET-MAD, 6 runs: 309 to 1,117 s each on 16 vCPUs (AMD EPYC, Intel Xeon).", "r²SCAN relaxation of the bulk, in our DFT code (2 atoms): 26 s on 16 vCPUs (AMD EPYC).", "r²SCAN relaxation of one form of the boundary, with single points of it and of the perfect crystal, in our DFT code, 4 runs (68 to 78 atoms): 413 to 715 s each on 16 vCPUs (AMD EPYC, Intel Xeon).", "r²SCAN single points of the bicrystal and the perfect crystal, in our DFT code, 3 runs (68 to 78 atoms): 2,286 to 2,777 s each on 16 vCPUs (Intel Xeon).", "search for the weakest cut, on the learned potential PET-MAD (68 atoms): 94 s on 16 vCPUs (Intel Xeon).", "r²SCAN relaxation and single point of the cleaved cell, in our DFT code, 3 runs (40 to 68 atoms): 826 to 1,294 s each on 16 vCPUs (Intel Xeon).", "PBEsol relaxation of the bulk, in our DFT code (2 atoms): 17 s on 16 vCPUs (AMD EPYC).", "PBEsol single points of the bicrystal and the perfect crystal, in our DFT code (68 atoms): 37 s on one H100.", "PBEsol single point of the cleaved cell, in our DFT code (68 atoms): 613 s on 16 vCPUs (AMD EPYC).", "RPBE relaxation of the bulk, in our DFT code (2 atoms): 18 s on 16 vCPUs (AMD EPYC).", "RPBE single points of the bicrystal and the perfect crystal, in our DFT code (68 atoms): 857 s on 16 vCPUs (AMD EPYC).", "RPBE single point of the cleaved cell, in our DFT code (68 atoms): 568 s on 16 vCPUs (Intel Xeon).", "search for the perfect crystal's weakest flat cut, on the learned potential PET-MAD (40 atoms): 40 s on 8 vCPUs (AMD EPYC)."]}